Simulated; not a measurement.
{"fragment": "Pt(CH3)3Cp", "formula": "PtC8H14", "covered_by": "I*, 9 in the cell, or 5.7 a nm²", "abbreviations": {"Cp": "cyclopentadienyl, C5H5"}, "face": "PtSi(011)", "about": "Part of a network of reactions for the thermal atomic layer deposition of PtSi on itself. The slab was cut from the crystal at rev-vdW-DF2's lattice (a = 5.657, b = 3.626, c = 5.967 Å), and is 8.2 Å thick, with its lowest 50% of atoms held and Si outermost. In rev-vdW-DF2 it had the lowest surface energy of 37 endings of 9 low-index faces that aren't polar, each in its smallest cell, at chemical potentials midway between those of the film's equilibria with its two neighbouring solids. In rev-vdW-DF2's tests of this slab with Cl, CO and an adatom, a finer k-mesh than the energies' moved an energy of adsorption by up to 0.02 eV (1.4%), and more held layers by 0.11 eV (9.7%), where the percentages are of those energies' mean size.", "method": "Plane-wave PAW DFT in our DFT code. rev-vdW-DF2 made the structures and vibrations, from starts that learned potentials proposed, and r²SCAN+rVV10, optB88-vdW and RPBE are single points on those structures. optB88-vdW is close kin to rev-vdW-DF2, so their agreement shows little. RPBE has no dispersion, so it binds large fragments too weakly, to the slab and to each other. A star marks what is adsorbed. Energies are electronic, with no zero-point energy unless they say so. PET-MAD ran with D3 dispersion. The slab is Pt48Si48, with its lowest 48 atoms held, in a cell of 1.58 nm² by 30 Å, with a dipole correction. Its k-mesh is 2×2 shifted for structures and 2×2 shifted for energies, which are extrapolated from a Gaussian smearing of 0.2 eV. Each energy had a search for lower electronic states. rev-vdW-DF2's also tested for a magnet, and the other methods have spin only where it found one. In a bond or a structure the slab's atoms are marked (s) and the layer's (l), and z is from the slab's highest atom under the layer alone. Atoms count as bonded within 1.22 times the sum of their covalent radii plus 0.1 Å, and hollows of different stacking aren't told apart. Wavenumbers are with the slab held still, so by the reduced mass the stretch of a bond to one of its atoms is too low, by up to about half where that atom is much the lighter. The layer is held still too, so the stretch of a heavy atom's bond to one of its light atoms can be several times too low. The layer's copies are spectators, and whatever the equation names is added to them. Every structure has that same count, which stay whole on the slab but are arranged anew, and its energy is taken against the layer alone, as its own search arranged it, which needn't be the lowest way. What is added can squeeze the spectators into the rest of a small cell, which can cost more than on a wide face at this coverage. Only a metal atom that is added, bare or in a complex, may bond to spectators, and not if one of its ligands is their like. Any other bond to one counts as another species, and so as another step. Whether such a layer would form, or last at a process's temperature, isn't tested here.", "the_layer_alone_in_rev-vdW-DF2": {"copies_by_their_bonds": {"I to 1 Si": 8, "I to 2 Pt and 1 Si": 1}, "it_rebuilds_the_face": "It moves atoms of the slab by up to about 0.9 Å."}, "known_errors": ["Against 9 binding energies of H, O and small molecules on Ru, Rh and Ir, derived from measurements, the mean absolute error was 0.33 eV (29% of the mean size) in rev-vdW-DF2, 0.49 (43%) in r²SCAN+rVV10, 0.33 (29%) in optB88-vdW and 0.29 (25%) in RPBE. In rev-vdW-DF2, all of them were too strong. RPBE's error is mostly that of NH₃ and two alkanes, which it binds too weakly or not at all. In rev-vdW-DF2, 7 differences between them of over 0.2 eV (0.61 on average) were 25% off, and 100% had the right sign. So rev-vdW-DF2 missed our pass mark (0.2 eV and 25%, with differences under 50% off and 85% right in sign). Trends between faces are barely tested. No measured case had a halogen, a precursor or a large ligand, or was on Mo or a compound.", "In all 26 whole reactions that were checked against tabulated enthalpies (of metal halides, carbonyls and RuO₄), all four methods put the way from the gaseous precursor to the film too far uphill, by a mean 1.6 to 1.9 eV a molecule (47% to 57% of the mean size). Their spread doesn't show this error, and how it's shared among the steps is unknown.", "That check is of clean faces. Among spectators only two values were checked, water's binding among O on Ru and CO's barrier to burning among O on Rh (with 0.44 of a layer, against the measured 0.5), and the mean absolute error was 0.18 eV (20% of the mean size) in rev-vdW-DF2, 0.33 (37%) in r²SCAN+rVV10, 0.18 (21%) in optB88-vdW and 0.27 (30%) in RPBE. These are too few for a pass.", "A lower arrangement may exist. A fragment that is no step's reactant has seldom had such a start.", "Of 161 random states and tops on covered faces, a search twice as long from another seed found one lower by over 0.1 eV for 29 (18%), by 1.12 eV at most, and only a higher one for 25. It found one for 1 of the 2 that had none.", "In 14 random cases with no spin in the narrower cells, VASP's r²SCAN+rVV10 gave the saddles' heights over their two ends within 0.008 eV of this program's on average (1.0% of their mean size), and 0.04 eV at worst."], "search": "The learned potential PET-MAD relaxed 112 starts, and then 96 changes to the lowest. The starts brought the free molecule down onto the layer or into a hole in it, or took its poses from the clean face, so a lower form may lie behind a barrier. Another learned potential relaxed the lowest again. DFT relaxed 5 of the proposed structures.", "reaction": "Pt(CH3)3Cp(g) → Pt(CH3)3(Cp)*", "its_energy_eV": {"covered": {"rev-vdW-DF2": -0.43, "r²SCAN+rVV10": -0.51, "optB88-vdW": -0.59, "RPBE": 0.25, "range": "0.84 eV, 189% of their mean size (0.16 eV without RPBE)", "signs": "differ, but only by RPBE's"}, "clean": {"rev-vdW-DF2": -0.83, "r²SCAN+rVV10": -1.06, "optB88-vdW": -0.91, "RPBE": 0.12}}, "rise_from_the_clean_face_eV": {"rev-vdW-DF2": 0.4, "r²SCAN+rVV10": 0.54, "optB88-vdW": 0.32, "RPBE": 0.14, "range": "0.40 eV, 114% of their mean size (0.22 eV without RPBE)", "signs": "agree"}, "in_rev-vdW-DF2": {"bonded": "it lies clear of the slab", "bonded_on_the_clean_face": "C to 1 Si", "bonds_to_the_slab_Å": "none, and the nearest contact is 4.44 Å", "own_bonds_Å": {"Pt1–C2": 2.07, "Pt1–C6": 2.07, "Pt1–C10": 2.07, "Pt1–C14": 2.35, "Pt1–C16": 2.37, "C14–C16": 1.42, "Pt1–C18": 2.35, "C16–C18": 1.44, "Pt1–C20": 2.34, "C18–C20": 1.42, "Pt1–C22": 2.34, "C14–C22": 1.44, "C20–C22": 1.43}, "bader_charge_e": -0.03, "bader_charges_e": {"Pt1": 0.48, "C2": -0.08, "C6": -0.07, "C10": -0.08, "C14": -0.08, "C16": -0.1, "C18": -0.1, "C20": -0.07, "C22": -0.1}, "work_function_eV": {"the_layer_alone": 4.97, "with_it": 4.92}, "wavenumbers_cm-1": "19 22 29 38 59 65 75 89 114 136 150 156 214 239 243 251 271 292 538 539 548 569 572 762 767 787 809 811 824 833 836 855 858 859 879 881 989 1002 1043 1044 1104 1207 1210 1243 1248 1334 1336 1406 1407 1408 1410 1414 1424 1426 1431 2928 2931 2939 3011 3015 3021 3022 3025 3035 3131 3132 3144 3149 3158", "to_the_nearest_spectators_Å": ["H11–I(l) 3.13", "H17–I(l) 3.21", "H17–I(l) 3.54"], "structure_Å": "Pt1 0.00 0.00 5.82; C2 -0.86 1.42 4.58; H3 -0.65 1.15 3.53; H4 -0.45 2.42 4.77; H5 -1.95 1.43 4.74; C6 -0.74 1.20 7.34; H7 -0.17 0.99 8.26; H8 -0.65 2.26 7.09; H9 -1.80 0.95 7.49; C10 1.65 1.26 5.83; H11 2.03 1.37 4.80; H12 2.42 0.80 6.46; H13 1.39 2.25 6.23; C14 1.09 -2.01 5.29; H15 2.11 -2.01 4.91; C16 -0.09 -1.97 4.51; H17 -0.12 -1.94 3.42; C18 -1.21 -1.97 5.40; H19 -2.26 -1.97 5.11; C20 -0.71 -2.04 6.73; H21 -1.31 -2.04 7.63; C22 0.72 -2.05 6.68; H23 1.39 -2.12 7.53; I(l) 1.91 0.17 1.92; I(l) -2.74 -0.85 1.92; I(l) 2.34 -3.93 1.83"}, "notes": ["Pt(CH3)3(Cp)* is bound differently on the clean face (C to 1 Si), so the two faces' values are of unlike states."], "doubts": ["Some of these results are doubtful; see the notes after them."], "notes_on_the_results": {"doubts": ["Pt(CH3)3(Cp)*, with the layer, moves an atom of the slab by about 0.87 Å, so it doesn't simply lie on the face as that was cut."]}, "run_times": ["a search for a fragment's layers with the learned potential PET-MAD (116 atoms): 3,617 s on 16 vCPUs (AMD EPYC).", "anneals by molecular dynamics, and relaxations with a learned potential, and not DFT (105 atoms): 71 s on one shared H100.", "relaxations with a learned potential, and not DFT, 2 runs (105 to 128 atoms): 1 to 2 s each on one shared H100.", "rev-vdW-DF2 relaxation of a slab in our DFT code, 9 runs (105 to 128 atoms): 130 to 785 s each on 16 vCPUs (AMD EPYC, Intel Xeon).", "rev-vdW-DF2 single point on a slab in our DFT code, with a search for lower electronic states, 4 runs (105 to 128 atoms): 71 to 500 s each on 16 vCPUs (AMD EPYC, Intel Xeon).", "a search for a fragment's poses with the learned potential PET-MAD (119 atoms): 1,479 s on 16 vCPUs (Intel Xeon).", "a search for a fragment's poses among spectators with the learned potential PET-MAD (128 atoms): 960 s on 16 vCPUs (Intel Xeon).", "r²SCAN+rVV10 single point on a slab in our DFT code, with a search for lower electronic states, 2 runs (105 to 128 atoms): 302 to 316 s each on 16 vCPUs (Intel Xeon).", "optB88-vdW single point on a slab in our DFT code, with a search for lower electronic states, 2 runs (105 to 128 atoms): 61 to 98 s each on 16 vCPUs (AMD EPYC).", "RPBE single point on a slab in our DFT code, with a search for lower electronic states, 2 runs (105 to 128 atoms): 36 to 124 s each on 16 vCPUs (AMD EPYC, Intel Xeon).", "rev-vdW-DF2 force constants of an adsorbate by finite differences in our DFT code, 4 runs (128 atoms): 2,145 to 4,573 s each on 16 vCPUs (Intel Xeon)."]}